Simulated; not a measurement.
{"formula": "Cu7PSe6", "space_group": "Pna2_1", "property": "relaxed structure and formation energy", "method": {"name": "r²SCAN", "program": "dft", "known_error": "On compounds other than oxides and halides in our tests, it missed measured formation enthalpies by 0.06 eV per atom and volumes by 1.6% on average. Its competing phases and elements may have used any of our builds. Put on one zero, their energies agreed within 0.13 meV per atom in nine of ten, but about one magnetic run in fifty ended in another state."}, "notes": ["The hull is built from a list of measured and predicted phases of these elements, in the same method. Most of those were relaxed by a learned potential and then loosely by DFT, which in a few left the potential's cell as it was.", "In our tests the cohesive energies of 22 transition metals missed by 0.4 eV per atom on average, and a compound carries its elements' errors in proportion.", "A label such as Cu1 counts that element's sites, in the structure's order.", "The formation energy is relative to fcc Cu, black P (measured enthalpies usually start from red P or else from white P, which lies higher) and trigonal Se.", "r²SCAN puts Cu's and Ag's filled d levels too high, so such a compound's gap is typically 0.6 to 1.1 eV too narrow, and can close."], "caution": "Some of these results are doubtful; see the notes after them.", "values": {"formation_energy_eV_per_atom": -0.132, "energy_above_hull_meV_per_atom": 66, "cohesive_energy_eV_per_atom": 3.4, "band_gap_eV": 0.23, "gap_is_direct": true, "least_direct_gap_eV": 0.23, "density_g_per_cm3": 6.12, "volume_Å3_per_atom": 18.41, "magnetic_order": "none", "dimensions_of_bonding": 3, "is_polar": true, "nearest_neighbours_Å": {"P–Se": 2.21, "Cu–Se": 2.32}, "neighbours": {"Cu1": "4 Se at 2.40 to 2.57 Å [CuSe₄, with angles of 91 to 131°]", "Cu2": "4 Se at 2.43 to 2.62 Å and 2 Cu at 2.54 and 2.77 Å [CuSe₄, with angles of 85 to 126°]", "Cu3": "4 Se (3 at 2.38 to 2.42 and 1 at 3.07 Å) and 2 Cu at 2.53 and 2.54 Å [CuSe₄, with angles of 91 to 127°]", "Cu4": "5 Se (2 at 2.32 to 2.38 and 3 at 3.28 to 3.44 Å) and 3 Cu (1 at 2.53, 1 at 2.62 and 1 at 2.66 Å) [1 more Se at 3.59 Å]", "Cu5": "4 Se (2 at 2.41, 1 at 2.62 and 1 at 2.90 Å) and 3 Cu (1 at 2.55, 1 at 2.66 and 1 at 2.76 Å) [CuSe₄, with angles of 88 to 135°]", "Cu6": "4 Se (1 at 2.47, 2 at 2.52 and 1 at 2.58 Å) and 3 Cu (1 at 2.55, 1 at 2.62 and 1 at 2.69 Å) [CuSe₄, with angles of 90 to 124°]", "Cu7": "3 Se (1 at 2.38, 1 at 2.40 and 1 at 2.43 Å) and 3 Cu (1 at 2.69, 1 at 2.76 and 1 at 2.77 Å)", "P": "4 Se (1 at 2.21, 2 at 2.22 and 1 at 2.23 Å)", "Se1, Se3 and Se4": "1 P at 2.21 to 2.23 Å and 3 Cu at 2.40 to 2.62 Å", "Se2": "7 Cu (6 at 2.38 to 2.57 and 1 at 2.90 Å)", "Se5": "6 Cu (5 at 2.32 to 2.58 and 1 at 3.07 Å)", "Se6": "1 P at 2.22 Å and 5 Cu (3 at 2.38 to 2.52 and 2 at 3.36 to 3.44 Å)"}, "lowest_mixture_of_other_formulas": [{"formula": "CuSe", "space_group": "P-3m1", "share_of_atoms": 0.714, "formation_energy_eV_per_atom": -0.203, "structure_is_from": "our own calculations"}, {"formula": "Cu3Se2", "space_group": "P-42_1m", "share_of_atoms": 0.179, "formation_energy_eV_per_atom": -0.191, "structure_is_from": "the Materials Project"}, {"formula": "CuP2", "space_group": "P2_1/c", "share_of_atoms": 0.107, "formation_energy_eV_per_atom": -0.169, "structure_is_from": "the Materials Project"}], "energy_above_that_mixture_meV_per_atom": 66}, "measured": ["Measured at an unlisted temperature: a = 14.318 Å, b = 7.111 Å and c = 10.102 Å (Gaudin et al., Acta Crystallographica B, 2000; COD 2102192). The relaxed volume is 0.3% larger. In the measured cell, the relaxed fractional coordinates put every atom within 0.30 Å of its measured place. One Cu atom's 3 nearest Cu in the measured crystal lie at a mean of 2.79 Å, and in the relaxed one the same atoms lie at a mean of 2.65 Å. Either the calculation or the measurement may be at fault, since published coordinates are often much less sure than the cell.", "Measured: volume 18.37 Å³/atom (diffraction)."], "structure": {"cell": {"a": 14.366, "b": 7.136, "c": 10.059}, "sites": [["Cu", "4a", 0.0391, 0.073, 0], ["Cu", "4a", 0.0585, 0.4499, 0.3356], ["Cu", "4a", 0.1168, 0.7088, 0.1833], ["Cu", "4a", 0.152, 0.0264, 0.2825], ["Cu", "4a", 0.2138, 0.7242, 0.6672], ["Cu", "4a", 0.2317, 0.411, 0.9656], ["Cu", "4a", 0.2342, 0.5446, 0.4261], ["P", "4a", 0.1272, 0.2479, 0.6676], ["Se", "4a", 0.0076, 0.2489, 0.5274], ["Se", "4a", 0.1113, 0.7672, 0.4202], ["Se", "4a", 0.12, 0.506, 0.7912], ["Se", "4a", 0.1287, 0.9947, 0.7937], ["Se", "4a", 0.1217, 0.2815, 0.1459], ["Se", "4a", 0.2531, 0.2467, 0.5397]], "relaxed_in": "r²SCAN", "before_relaxation": {"source": "a measured one from the Crystallography Open Database", "space_group": "Pna2_1", "cell": {"a": 14.318, "b": 7.111, "c": 10.102}, "sites": [["Cu", "4a", 0.0329, 0.0921, 0], ["Cu", "4a", 0.0513, 0.4364, 0.3402], ["Cu", "4a", 0.1235, 0.6702, 0.1823], ["Cu", "4a", 0.1425, 0.0214, 0.2773], ["Cu", "4a", 0.2064, 0.7325, 0.6572], ["Cu", "4a", 0.2291, 0.4158, 0.9593], ["Cu", "4a", 0.2375, 0.536, 0.4097], ["P", "4a", 0.1239, 0.2469, 0.6621], ["Se", "4a", 0.0023, 0.2433, 0.53], ["Se", "4a", 0.1153, 0.7602, 0.4178], ["Se", "4a", 0.1194, 0.5047, 0.7855], ["Se", "4a", 0.1213, 0.9962, 0.7885], ["Se", "4a", 0.1253, 0.282, 0.1472], ["Se", "4a", 0.2489, 0.2486, 0.5363]]}}, "notes_on_the_results": {"notes": ["DFT reaches this structure both by itself and after a learned potential has taken the relaxation's first steps. No distortion of lower symmetry was looked for, except any that an order of spins or orbitals brings, so the crystal may be unstable against one.", "With a gap as narrow as this crystal's, r²SCAN can put the wrong valley lowest, as it does in Ge.", "Through its 3 to 5 Se, each Cu shares a face with 0 to 1 Cu, edges with 0 to 3 Cu and 0 to 1 P, and corners with 11 to 15 Cu (Cu–Se–Cu 62 to 172°) and 1 to 2 P. Through its 4 Se, P shares an edge with 1 Cu, and corners with 13 Cu.", "Learned potentials relaxed some other structures of this formula and put them higher, and DFT didn't calculate them, so one may still be lower. The nearest is in space group P2_13, and is estimated to lie about 15 meV per atom higher.", "The relaxed crystal is itself among the listed phases, one from the Materials Project, and the Materials Project or the COD lists a sample in its space group.", "No moments survive from a start with parallel spins.", "The band gap is direct, at Γ."]}, "run_times": {"relaxation_and_ground_state": ["The learned potential PET-MAD, first guess at the structure, which DFT may not use (56 atoms): 25 s on 4 vCPUs (AMD EPYC).", "r²SCAN single point, 7 runs (56 atoms): from 21 s (12 k-points, light settings) to 77 s (64 k-points) on 16 vCPUs (AMD EPYC), summing to 6.2 min.", "r²SCAN relaxation, 2 runs (56 atoms): 53 s (12 k-points, 5 steps) and 71 s (16 k-points, 6 steps) on 16 vCPUs (AMD EPYC).", "r²SCAN single point with band energies, 2 runs (56 atoms, 45 k-points): 67 s (bands at 4 k-points) and 3.3 min (bands at 58 k-points) on 16 vCPUs.", "Together these used 3.4 vCPU-hours."]}}